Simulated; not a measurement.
{"property": "adsorption energy", "adsorbate": "Ru(EtCp)2", "adsorbate_name": "bis(ethylcyclopentadienyl)ruthenium", "adsorbate_formula": "C14H18Ru", "surface": "θ-TaN(0001), with a full layer of NH in the places of the next N", "series": ["Adsorption of compounds of Ru on θ-TaN(0001), with a full layer of NH in the places of the next N, changing the ligands", "Adsorption of Ru(EtCp)2 on NHx-ended nitrides, changing the nitride"], "definition": "The energy of the slab with one adsorbate, less those of the relaxed clean slab and the free adsorbate, so that a negative one means binding. It has no zero-point, thermal or spin–orbit term.", "method": "Plane-wave PAW DFT, with a dipole correction and Gaussian smearing of 0.2 eV, extrapolated to none. r²SCAN+rVV10 relaxed the slabs at a cutoff of 570 eV with a shifted 2×2 mesh, and their energies are single points with a shifted 3×3 mesh. rev-vdW-DF2 and vdW-DF2 each relaxed the lowest structure and its references again, with no search of its own (so a looser form may be lower in it) and with the slab scaled to its own lattice, at 510 eV (570 for vdW-DF2). The free adsorbate is in a box, at Γ with 0.01 eV of smearing, relaxed from a conformer that the learned potential OrbMol chose. The DFT code's cutoffs are the middle of a smooth edge, and its single points have its search for lower electronic states. The slab's runs have no spin, and that with the adsorbate was tested for a magnetic state.", "slab": "The slab was cut from the bulk crystal, with 7 atomic layers, and Ta outermost on both sides. The lowest 3 are held at the bulk's places. Its cell has 48 Ta, 48 N and 12 H, and one adsorbate on one side, which is 1.12 per nm².", "search": "The learned potential PET-MAD with D3 and another learned potential proposed poses from 240 starts and 48 further moves. DFT took a few steps in 14 trials, and went on to relax 4. The search was for the whole molecule, and didn't look for its reactions, whose products may lie much lower. A further search with PET-MAD, from 80 more starts, let the molecule's ligands slip on its metal, and DFT's trials include its best whole poses. Starts were put in contact, so a barrier may lie between the gas and a structure here.", "known_errors": "This sort of face wasn't checked against measurements. On others r²SCAN+rVV10 mostly bound small adsorbates too strongly, with mean errors of 23% for atoms, radicals and CO on bare metals, 31% for other molecules there and 41% on bare conducting compounds. Against the RPA on its own structures, on Cu, Ru, Mo and TiN, r²SCAN+rVV10 bound molecules more strongly by 0.42 eV on average (44%, in 38 cases), and atoms and radicals by 0.45 eV (12%, in 17). rev-vdW-DF2 did so by 21% and 13%. In 70 random cases, two searches that were at least as thorough as this one differed by over 0.05 eV in five (by up to 1.2 eV, or about 50%), and in a sixth only one of them found a minimum with the molecule whole. So a lower structure is missed in a few per cent or more. In 25 cases, 1.3 to 2 times the area moved the energy by 0.02 eV on average (1%), and 0.19 at most. On ten metallic faces two more held layers moved CO's and O's energies by 0.06 eV on average (2%), and by 0.13 at most.", "notes": ["θ-TaN has the structure of WC, and isn't the usual hexagonal phase, ε. Barrier films are mostly cubic or amorphous. The full, ordered layer is an idealised ending."], "adsorption_energy_eV": {"r²SCAN+rVV10": -1.05, "rev-vdW-DF2": -0.89, "vdW-DF2": -0.95}, "agreement": "The 3 functionals agree on the sign. They span 0.16 eV, or 15% of r²SCAN+rVV10's value.", "log10_of_the_desorption_rate_per_s": {"about": "Only an estimate, which takes the binding energy for the barrier. Its prefactor of 1e16 per second is assumed, and could be off by two or three powers of ten. Each 0.1 eV of error in the energy is about another, and r²SCAN+rVV10 mostly binds too strongly, so the true rate is probably higher, and may lie outside the range. A reaction may come first.", "150 °C": {"r²SCAN+rVV10": 3, "range_over_the_functionals": [3, 5]}, "300 °C": {"r²SCAN+rVV10": 7, "range_over_the_functionals": [7, 8]}}, "in_r²SCAN+rVV10": {"geometry": {"about": "A bond here is a distance within 0.4 Å of the sum of two covalent radii, or 0.3 Å with H.", "binding": "No atom of it is within bonding distance of the surface, and it has no ordinary hydrogen bond.", "pair_that_comes_nearest_to_a_bond_ang": {"adsorbate H to surface Ta": 3.21}, "height_of_its_lowest_C_over_the_outermost_N_ang": 3.06, "its_most_changed_bonds_free_and_adsorbed_ang": {"Ru–C": [[2.177, 2.189], [2.178, 2.189], [2.181, 2.189], [2.188, 2.182]], "C–C": [[1.523, 1.533], [1.523, 1.53], [1.497, 1.494], [1.497, 1.495]]}, "largest_move_in_the_slab_but_for_H_ang": {"N": 0.02}, "shortest_distance_to_its_periodic_images_ang": 2.91}, "parts_of_the_energy_eV": {"straining_the_slab": 0.04, "straining_the_adsorbate": 0.01, "between_its_periodic_images_without_the_slab": -0.13, "joining_the_two_in_those_shapes": -0.97}, "rVV10's_term_within_the_whole_eV": -0.82, "bader_charges_e": {"net_on_the_adsorbate's_atoms": -0.01}, "dipole_of_the_free_adsorbate_debye": 0.55, "work_function_clean_and_covered_eV": [2.97, 2.99], "d_band_centre_of_the_clean_site_from_the_fermi_level_eV": {"Ta": 2.13}, "other_relaxed_structures": [{"binding": "No atom of it is within bonding distance of the surface, and it has no ordinary hydrogen bond.", "energy_from_the_same_zero_eV": -0.99}], "structure": {"about": "In Å, from the slab's nearest atom, with z along the outward normal.", "cell_ang": [[10.15, 0.0, 0.0], [-5.075, 8.79, 0.0], [0.0, 0.0, 35.0]], "adsorbate": ["Ru 2.85 -0.07 3.27", "C 4.26 1.09 2.06", "C 3.62 1.97 3.00", "C 2.85 3.20 2.66", "C 3.76 4.42 2.47", "C 3.96 1.49 4.31", "C 4.79 0.34 4.18", "C 4.98 0.09 2.79", "H 4.22 1.20 0.99", "H 2.27 3.02 1.75", "H 2.12 3.40 3.46", "H 4.34 4.63 3.37", "H 3.18 5.31 2.22", "H 4.46 4.24 1.65", "H 3.63 1.94 5.24", "H 5.21 -0.24 4.99", "H 5.57 -0.71 2.36", "C 1.03 -0.55 4.35", "C 0.69 -0.13 3.02", "C -0.22 1.00 2.66", "C -1.68 0.56 2.54", "C 1.29 -1.07 2.12", "C 2.00 -2.04 2.87", "C 1.84 -1.73 4.26", "H 0.73 -0.06 5.26", "H -0.13 1.79 3.41", "H 0.12 1.44 1.71", "H -2.02 0.10 3.47", "H -1.79 -0.18 1.74", "H -2.33 1.41 2.32", "H 1.20 -1.04 1.04", "H 2.56 -2.88 2.47", "H 2.26 -2.27 5.09"], "nearest_atoms_of_the_slab": ["H 0.00 0.00 0.00", "H 2.76 -1.52 0.00", "H 2.53 1.35 0.02", "H 5.23 -0.16 0.00", "H 5.21 2.88 0.02", "H 2.63 4.35 0.01", "H 0.08 2.89 0.01", "H -2.45 -1.55 0.01", "H -2.45 1.40 0.01", "H 5.16 5.80 0.02", "N 0.08 -0.06 -1.00", "N 2.64 -1.54 -1.00", "N 5.17 -0.09 -1.00", "N 2.62 1.39 -0.99", "N 5.17 2.86 -0.99", "H 2.64 -4.47 0.02", "N 0.09 -3.00 -0.99", "N 0.09 2.86 -1.00", "N 2.62 4.33 -1.00", "N -2.45 -1.54 -1.00", "Ta 4.31 1.39 -2.22", "N -2.45 1.40 -1.00", "H 5.17 -2.99 0.01", "Ta 1.78 -0.08 -2.23", "N 2.63 -4.47 -1.00", "Ta -0.76 -1.54 -2.23", "Ta 1.78 -3.01 -2.23", "Ta 4.32 4.32 -2.23"]}}, "as_the_other_functionals_relaxed_it": {"rev-vdW-DF2": {"lattice_longer_by_percent": 0.3, "distance_from_its_H_to_Ta_ang": 3.29}, "vdW-DF2": {"lattice_longer_by_percent": 2.7, "distance_from_its_H_to_H_ang": 2.03}}, "orbital_levels_from_the_vacuum_eV": {"about": "An empty level within 1.2 eV of the vacuum is left out.", "r²SCAN+rVV10": {"free_adsorbate": {"highest_filled": -4.68}}}, "runs_below": "They are those on the slab with its adsorbate, and any that ran out of memory. The references' had like inputs, and are left out with their warnings. The first steps were stopped after six on purpose, which the DFT code can call a failure.", "run_times": ["run in the DFT code that needed more memory, 2 runs: 72 to 1,503 s each on 8 vCPUs (AMD EPYC).", "relaxations with a learned potential, and not DFT (141 atoms): 46 s on one shared H100.", "search for poses with the learned potential PET-MAD-S 1.6.0 and D3, 2 runs (141 atoms): 1,751 to 1,861 s each on 16 vCPUs (AMD EPYC).", "r²SCAN+rVV10 first steps from several poses in the DFT code, 4 runs (141 atoms): 1,018 to 3,687 s each on 8 vCPUs (AMD EPYC, Intel Xeon).", "r²SCAN+rVV10 relaxation, 5 runs (141 atoms): 147 to 1,091 s each on 8 vCPUs (AMD EPYC, Intel Xeon).", "run in the DFT code that needed more memory: 6,919 s on 16 vCPUs (Intel Xeon).", "r²SCAN+rVV10 single point (141 atoms): 5,054 s on 32 vCPUs (AMD EPYC).", "r²SCAN+rVV10 single point, 3 runs (141 atoms): 482 to 1,071 s each on 16 vCPUs (AMD EPYC, Intel Xeon).", "rev-vdW-DF2 relaxation (141 atoms): 1,434 s on 8 vCPUs (Intel Xeon).", "rev-vdW-DF2 single point (141 atoms): 146 s on 16 vCPUs (Intel Xeon).", "vdW-DF2 relaxation (141 atoms): 1,136 s on 8 vCPUs (AMD EPYC).", "vdW-DF2 single point (141 atoms): 183 s on 16 vCPUs (Intel Xeon)."]}